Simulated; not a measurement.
{"formula": "Ba3Ta2N5F2", "space_group": "I4/mmm", "property": "magnetic moments under pressure", "method": {"name": "r²SCAN, from cells of slightly less and more volume with the shape and atoms relaxed, at 0 K", "program": "dft", "known_error": "In our tests of r²SCAN on three strongly magnetic metals, the net moment's fall with pressure was within 12% of the measured one in two of them, but three times too small in YFe₂, and in 29 crystals whose d ln m/d ln V was 1 or more, another meta-GGA found no magnetic order in half, and typically differed by a factor of two in the rest."}, "notes": ["The values leave out spin–orbit coupling."], "caution": "The crystal's structure or ground state is in some doubt; see the notes after the results.", "structure": {"cell": {"a": 4.037, "c": 23.846}, "sites": [["Ba", "2a", 0, 0, 0], ["Ba", "4e", 0, 0, 0.1786], ["Ta", "4e", 0, 0, 0.4181], ["N", "2b", 0, 0, 0.5], ["N", "8g", 0, 0.5, 0.0987], ["F", "4e", 0, 0, 0.2933]], "relaxed_in": "r²SCAN", "starting_structure": "a calculated one from the Alexandria database"}, "values": {"log_moment_slope_with_log_volume": null, "hydrostatic_bulk_modulus_GPa": 106}, "ground_state": {"method": "r²SCAN", "program": "dft", "energy_above_hull_meV_per_atom": 66, "magnetic_order": "ferromagnetic", "kind_of_order_is_decided_in_this_method": false}, "notes_on_the_results": {"notes": ["With 2% less and more volume (steps of 0.02 in ln V), and the shape and atoms relaxed, in the same magnetic order, the pressure changes by +2.20 and −2.02 GPa, which is a bulk modulus of 106 GPa. Each 1% of volume changes a by 0.19% and c by 0.61%.", "The moments are too weak for a slope, at 0.038 μB per atom. From the squeezed cell to the stretched one, the integral of the spin density's size is 0.038, 0.038 and 0.038 μB per atom.", "The remaining notes are on the crystal's structure and ground state.", "The magnetic order is undecided, since the lowest states are too close to rank with confidence. DFT often gives a metal weak moments that the real one lacks, so this one's may not be real."]}, "run_times": {"this_property": ["r²SCAN relaxation in a fixed cell, 5 runs (12 atoms, 576 k-points, spin-polarised): from 17 s (3 steps) to 37 s (4 steps) on 16 vCPUs, summing to 2.1 min."]}}